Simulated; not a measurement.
{"formula": "Ta2V3Si", "space_group": "P6_3/mmc", "property": "surface energy and work function", "of": {"face": "(0 0 0 1)", "terminations": ["3 V, with Ta at 1.57 Å beneath it as cut", "Ta, with Si at 0.51 Å beneath it as cut"]}, "method": {"name": "r²SCAN on a slab", "program": "dft", "known_error": "In our r²SCAN tests, work functions were 0.2 eV too low on average and up to 0.7 (37 faces of 16 crystals), and five elements' mean surface energies within 21% of measurement; compounds' are untested."}, "notes": ["The surface stress is rough: in our test on one face of a metal, it went from 0.8 to 1.9 N/m with the mesh and the thickness.", "The cut breaks 43.0 Ta–V (2.92 to 2.95 Å), 14.3 V–Si (2.54 Å) and 4.8 Ta–Ta (3.15 Å) bonds per nm², for the two new faces together.", "The slab's two sides differ, so its energy and stress are their means, and any pair of numbers is in the order of the terminations.", "The slab is bare and stoichiometric. A learned potential (PET-OMat) chose its cut and starting positions, from which r²SCAN relaxed it, with its middle held. A reconstruction may have been missed, and no other thickness was tried.", "The values leave out spin–orbit coupling."], "structure": {"cell": {"a": 4.915, "c": 8.349}, "sites": [["Ta", "4f", "1/3", "2/3", 0.0616], ["V", "6h", 0.8292, 0.6584, 0.25], ["Si", "2a", 0, 0, 0]], "relaxed_in": "r²SCAN", "starting_structure": "a calculated one from the Materials Project", "slab": {"atoms": 24, "thickness_A": 16.7, "surface_cell": {"a": 4.91, "b": 4.91, "gamma": 120.0}}}, "values": {"mean_surface_energy_J_per_m2": 2.91, "work_function_eV": [5.0, 4.36], "mean_tensile_surface_stress_averaged_over_directions_N_per_m": 2.8, "outer_atoms_move_out_from_slab_middle_A": [{"V": -0.06}, {"Ta": -0.28}]}, "ground_state": {"method": "r²SCAN", "program": "dft", "energy_above_hull_meV_per_atom": 36, "magnetic_order": "none"}, "run_times": {"this_property": ["The learned potential PET-OMat, first guess at the structure, which DFT may not use (12 atoms): 12 s on 4 vCPUs (AMD EPYC).", "The learned potential PET-OMat, screening and relaxations of candidate slabs, 3 runs (at most 112 atoms): from 44 s (1 face) to 3.2 min (12 faces) on 16 vCPUs, summing to 5.7 min.", "r²SCAN relaxation in a fixed cell, 5 runs (cell with vacuum): from 35 s (24 atoms, 64 k-points, 6 steps) to 2.5 min (36 atoms, 40 k-points, 13 steps) on 16 vCPUs (AMD EPYC), summing to 8.3 min.", "r²SCAN single point, 6 runs: from 25 s (24 atoms, 121 k-points, cell with vacuum) to 97 s (72 atoms, 42 k-points, cell with vacuum) on 16 vCPUs (AMD EPYC), summing to 5.7 min.", "r²SCAN single point, 3 runs: from 27 s (12 atoms, 968 k-points) to 1.8 min (24 atoms, 672 k-points) on 4 vCPUs, summing to 3.5 min.", "Together these used 5.5 vCPU-hours.", "These runs were for 5 cuts of its faces together."]}}